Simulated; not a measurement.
{"formula": "Zr4ZnAs", "space_group": "P4/mcc", "property": "Bader charges", "method": {"name": "r²SCAN, with Bader's analysis of the density", "program": "our DFT code", "known_error": "In our tests on over 100 crystals, our DFT code's and VASP's mean charges of an element differed by 0.01 e in the median, and by about 0.3 e at most, in perchlorates, where our DFT code's match a calculation with all the electrons."}, "notes": ["A Bader charge is not an oxidation state: in a salt it's usually smaller, and in an alloy it also counts how the atoms share the space.", "Our own script averages the atoms' charges, and gives any maximum of the density on a bond between two like atoms of a non-metal or metalloid to those atoms.", "Electrons between the atoms, as in an electride, count as an atom's unless the density has a maximum there."], "structure": {"cell": {"a": 6.591, "c": 5.504}, "sites": [["Zr", "8m", 0.1556, 0.3473, 0], ["Zn", "2a", 0, 0, 0.25], ["As", "2c", 0.5, 0.5, 0.25]], "relaxed_in": "r²SCAN", "starting_structure": "a calculated one from the Alexandria database"}, "values": {"mean_charges_e": {"Zr": 0.73, "Zn": -1.38, "As": -1.52}, "mean_basin_volumes_Å3": {"Zr": 19.2, "Zn": 20.7, "As": 22.0}}, "ground_state": {"method": "r²SCAN", "program": "our DFT code", "energy_above_hull_meV_per_atom": 52, "magnetic_order": "none"}, "run_times": {"this_property": ["Our DFT code, r²SCAN single point with Bader charges (12 atoms, 360 k-points): 37 s on 4 vCPUs (AMD EPYC)."]}}